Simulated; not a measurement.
{"formula": "KAgH2", "space_group": "I-42d", "property": "Bader charges", "method": {"name": "r²SCAN, with Bader's analysis of the density", "program": "our DFT code", "known_error": "In our tests on over 100 crystals, our DFT code's and VASP's mean charges of an element differed by 0.01 e in the median, and by about 0.3 e at most, in perchlorates, where our DFT code's match a calculation with all the electrons."}, "notes": ["A Bader charge is not an oxidation state: in a salt it's usually smaller, and in an alloy it also counts how the atoms share the space.", "Our own script averages the atoms' charges, and gives any maximum of the density on a bond between two like atoms of a non-metal or metalloid to those atoms.", "The remaining notes are on the crystal's structure and ground state.", "The gap in r²SCAN is typically 20 to 30% too narrow, by our tests."], "values": {"mean_charges_e": {"K": 0.79, "Ag": 0.03, "H": -0.41}, "mean_basin_volumes_Å3": {"K": 21.0, "Ag": 25.2, "H": 8.8}}, "structure": {"cell": {"a": 5.691, "c": 7.876}, "sites": [["K", "4a", 0, 0, 0], ["Ag", "4b", 0, 0, 0.5], ["H", "8d", 0.3844, 0.25, 0.125]], "relaxed_in": "r²SCAN", "starting_structure": "a calculated one from the Alexandria database"}, "ground_state": {"method": "r²SCAN", "program": "our DFT code", "energy_above_hull_meV_per_atom": 38, "magnetic_order": "none"}, "run_times": {"this_property": ["Our DFT code, r²SCAN single point with Bader charges (8 atoms, 7×7×7 k-mesh): 23 s on 4 vCPUs (Intel Xeon)."]}}